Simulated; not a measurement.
{"formula": "Mg8PdAu2", "space_group": "Immm", "property": "plasma frequency and Fermi velocity", "method": {"name": "r²SCAN", "program": "The DFT code and BoltzTraP2 26.3.1", "known_error": "In our tests on 28 metals, its plasma frequencies missed the measured ones by 13% in the median and were mostly too high, most of all in the magnets Fe and FeSn, at 1.7 and 2.6 times the measured."}, "notes": ["BoltzTraP2 interpolated the bands from 3306 irreducible k-points. The sums over the Fermi surface are at 300 K, without spin–orbit coupling. The plasma frequency is Drude's, unscreened. All electrons are taken to have one mean free path λ, which isn't calculated. Correlations that make electrons heavier are left out."], "values": {"plasma_frequency_eV": 5.96, "rms_fermi_velocity_1e5_m_per_s": 8.75, "resistivity_times_mean_free_path_1e-16_ohm_m2": 12.8, "lowest_plasma_frequency_eV": 5.42, "highest_plasma_frequency_eV": 6.61, "resistivity_times_mean_free_path_along_best_axis_1e-16_ohm_m2": 11.2, "resistivity_times_mean_free_path_along_worst_axis_1e-16_ohm_m2": 15.0}, "structure": {"cell": {"a": 4.486, "b": 7.488, "c": 12.479}, "sites": [["Mg", "4g", 0, 0.3059, 0], ["Mg", "4i", 0, 0, 0.142], ["Mg", "8l", 0, 0.2221, 0.3433], ["Pd", "2b", 0, 0.5, 0.5], ["Au", "4j", 0.5, 0, 0.3087]], "relaxed_in": "r²SCAN", "starting_structure": "a calculated one from the Alexandria database"}, "ground_state": {"method": "r²SCAN", "program": "dft", "energy_above_hull_meV_per_atom": 37, "magnetic_order": "none"}, "notes_on_the_results": {"notes": ["The plasma frequency is 6.61 eV along a, 5.80 along b and 5.42 along c, with a root mean square of 5.96. On their own k-mesh, these sums have 0.34 states per eV and atom at the Fermi level.", "The resistivity times λ is 11.2 × 10⁻¹⁶ Ω m² along a, 12.8 along b and 15.0 along c, with a harmonic mean of 12.8."]}, "run_times": {"this_property": ["r²SCAN single point with band energies, 11 runs (11 atoms, 240 k-points): from 6 s (bands at 77 k-points) to 35 s (bands at 320 k-points) on 16 vCPUs, summing to 3.1 min.", "BoltzTraP2, band interpolation and Boltzmann transport, 4 runs (11 atoms, 5 bands): from 11 s (77 irreducible k-points) to 16 s (1,151 irreducible k-points) on 4 vCPUs (Intel Xeon), summing to 50 s.", "BoltzTraP2, band interpolation and Boltzmann transport (11 atoms, 5 bands, 3,306 irreducible k-points): 59 s on 32 vCPUs (Intel Xeon).", "Together these used 85 vCPU-minutes."]}}